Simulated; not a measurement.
{"subject": "A step of wet etching: the Si–N bond of Si(NH₂)₂(OH)–N(SiH₃)₂, attacked in water by H₂F₃⁻, with 3 further water molecules", "context": "The cluster is a free molecule that stands for one site of silicon nitride, with no lattice to hold it. The etchant is met in concentrated HF. Clusters and etchants are crossed systematically, so this needn't be a workable etch, and one step's rate isn't a film's etch rate.", "cluster_smiles": "N[Si:1](N)(O)[N:2]([SiH3])[SiH3]", "etchant_smiles": "[F-:3].F.F", "numbered_atoms": "1 is the centre, 2 leaves it, and 3 or an atom like it attacks. Protons on N, O, S and halogens are free to move, so the names are of the starting forms.", "total_charge": -1, "method": {"search": "A learned potential (OrbMol-v2), with a correction for the solvent that we fitted to DFT, searched at random for the complexes, intermediates and saddles, with protons passing directly or by way of the other molecules. It kept only paths on which the named etchant breaks the named bond, though a water may bind the centre too, and which leave the cluster's other bonds whole. So an attack by another of the molecules, on another bond or on a capping group may be faster. Most of that search ran on a quicker network that we taught to copy the potential, which then refined the lowest. All structures are closed shells, so no path by way of radicals, or of the solid's own electrons and holes, was searched.", "structures_and_vibrations": "B3LYP-D4 in PySCF, in a C-PCM continuum of water with SMD's radii (but at least 2 Å for metals), then converged the lowest candidates, followed each saddle downhill to both its ends by relaxations in short steps, and gave the vibrations, by differences of its forces. Its basis is def2-SVP on H to F, and def2-TZVP on heavier atoms without the main groups' f functions, with diffuse functions on N, chalcogens and halogens. Every structure, vibration and energy here is from DFT or beyond. ", "energies": "Final energies are single points by PySCF, in the def2-TZVPD basis with density fitting, in SMD's continuum of water at 25 °C, with SMD18's radii for Br and I and at least 2 Å for each metal. Elements past Kr have def2's scalar-relativistic core potentials, and there is no other relativity, no spin–orbit coupling and no counterpoise correction. The second continuum is C-PCM, with 1.2 times the van der Waals radii (1.32 Å for H, and at least 2.4 Å for metals) and no surface tensions. The values in a vacuum are on the same structures. There most ions with two or more negative charges don't bind their last electrons, which only the basis holds in. CCSD(T) is a composite estimate of its basis limit in a vacuum, with ωB97M-V's solvation energy added: Hartree–Fock in quadruple zeta, MP2's correlation extrapolated from triple and quadruple zeta (both by PySCF), and Psi4's DLPNO-CCSD(T) less its local MP2 in triple zeta, with its normal cut-offs, but for a tight one on pairs and looser ones on triples. The bases are jun-cc-pV(n+d)Z for H, B to F and Al to Cl, cc-pwCVnZ for the d block, and aug-cc-pwCVnZ less its highest diffuse shell for the heavier p block, with core potentials from Cu on. The d block's outer cores and the heavier p block's d shells are correlated, and other cores are frozen. On 14 small reactions of ours, the local approximation was 0.014 eV (0.6% of their mean size) from canonical CCSD(T) on average, and at most 0.04 eV (3%), and bound every complex a little too weakly.", "charges_and_bond_orders": "Charges, Wiberg's bond orders (both in intrinsic atomic orbitals) and frontier levels are ωB97M-V's in SMD. Atoms are numbered by their lines in that point's own structure, and angles are in degrees.", "free_energies": "A free energy adds to each method's energy the zero-point and thermal terms of a rigid rotor and harmonic oscillator, with Grimme's free-rotor entropy for soft modes, at 1 mol/L. Each state is the lowest arrangement that was found for it, with no symmetry number or entropy of conformers, so values are for one bond. Changes of conformer and of hydrogen bonds, the moves of protons away from an intermediate's centre or within the reactants' and products' complexes, and a metal's uptake of water are all taken to be fast.", "barriers_and_rates": "The barrier is the largest rise in free energy along the path, from the separate reactants, their complex, or any intermediate that is reached before that rise's top. B3LYP-D4, with estimated thermal terms, judges which minima off the path are so reached. But where such a minimum seemed deep enough to raise the barrier, and its way in lay within about 30 kJ/mol of that top, ωB97M-V at 25 °C settles it for all methods. Every method's barrier is along the path that is lowest by ωB97M-V, which needn't be its own lowest. Rates are Eyring's, with no tunnelling or recrossing. The continuum is that of pure water at 25 °C at every temperature, which is a rough stand-in for a hot or concentrated bath, and its own entropy is counted in the energy. Bringing molecules together costs a gas's entropy here, so a barrier from the separate reactants probably grows too fast with temperature, by roughly 15 kJ/mol in 100 K, and these rates give no reliable activation energy."}, "known_errors": "These calculations missed their check against measurements, in every method. On 31 measured rates of molecules in water, ωB97M-V's barriers are 13 kJ/mol (17%) off on average, which is over a hundredfold in rate. It orders 49 of 53 clearly different pairs of molecules' rates rightly, but its differences are about as far off as the measured ones are large. Against 19 etch rates of Si, Ge and their compounds, each taken as one site's barrier, it's 27 kJ/mol (30%) off, and orders only 16 of 21 clear pairs rightly, so it doesn't predict selectivities. Its 22 activation energies are 30 kJ/mol (51%) too low on average. No molecule tested an oxidation, fluoride's attack on Si, or any bond of Si or Ge but Si–O, and nothing tested HfO₂, ZrO₂, a low-k film or any III–V compound but AlN. For Si–N bonds, ωB97M-V's barriers are 38 kJ/mol (40%) too low on average against six etch rates of silicon nitride, and they wrongly make it faster than silica in dilute HF. In our own tests, three new searches in place of the one, with an earlier and less thorough way of following them up, moved 102 barriers by 4 kJ/mol (6%) on average, 13 of them by over 10, and by at most 26. Converging and vibrating the structures again in a triple-zeta basis on every atom moved 21 smaller cases' barriers by 1.2 kJ/mol (1.4%) on average, and by at most 4. The forces leave out the grid's response. Adding it, on a finer grid, moved 34 structures' free energies by 0.3 kJ/mol on average (0.4% of a typical barrier), and by at most 3.", "separate_reactants": {"about": "The zero of every level is the cluster alone at 1 mol/L, and the etchant together with its waters at 1 mol/L, each in the continuum.", "cluster": {"centre": "Si2", "centre's_charge": 1.79, "centre's_neighbours": [{"atoms": "Si2–N5", "group": "N(Si)(Si), which leaves", "length_ang": 1.739, "bond_order": 0.7, "charge": -1.34, "hydrogen_bonds_accepted": 0}, {"atoms": "Si2–N1", "group": "NH₂", "length_ang": 1.707, "bond_order": 0.82, "charge": -1.05, "hydrogen_bonds_accepted": 0, "angle_from_the_leaving_atom": 119}, {"atoms": "Si2–N3", "group": "NH₂", "length_ang": 1.704, "bond_order": 0.83, "charge": -1.05, "hydrogen_bonds_accepted": 0, "angle_from_the_leaving_atom": 107}, {"atoms": "Si2–O4", "group": "OH", "length_ang": 1.661, "bond_order": 0.71, "charge": -0.91, "hydrogen_bonds_accepted": 0, "angle_from_the_leaving_atom": 101}], "highest_filled_eV": -9.498, "lowest_empty_eV": 0.801}, "etchant_with_its_waters": {"molecules": "HF₂⁻ + HF + 3 H₂O", "highest_filled_eV": -11.493}}, "mechanism": "associative: the centre takes a new group, and the bond breaks afterwards", "lowest_path_found": [{"point": "the reactants' complex", "molecules": "Si₃H₁₂N₃O⁺ + HF₂⁻ + F⁻ + 3 H₂O", "free_energy_at_25_C_kJ_per_mol": {"ωB97M-V": -1.7, "PBE0-D3(BJ)": -4.6, "r²SCAN-D4": -11.6, "LC-ωPBE-D3(BJ)": 0.2, "ωB97M-V in C-PCM": 12.5}, "energy_without_thermal_terms_by_ωB97M-V_kJ_per_mol": -76.8, "centre": "Si2", "centre's_charge": 1.81, "centre's_neighbours": [{"atoms": "Si2–N5", "group": "N(Si)(Si), which leaves", "length_ang": 1.712, "bond_order": 0.78, "charge": -1.33, "hydrogen_bonds_accepted": 0}, {"atoms": "Si2–N1", "group": "NH₂", "length_ang": 1.687, "bond_order": 0.87, "charge": -1.05, "hydrogen_bonds_accepted": 0, "angle_from_the_leaving_atom": 110}, {"atoms": "Si2–N3", "group": "NH₃", "length_ang": 1.825, "bond_order": 0.57, "charge": -0.82, "hydrogen_bonds_accepted": 0, "angle_from_the_leaving_atom": 111}, {"atoms": "Si2–O4", "group": "OH", "length_ang": 1.623, "bond_order": 0.8, "charge": -0.92, "hydrogen_bonds_accepted": 0, "angle_from_the_leaving_atom": 107}]}, {"point": "saddle 1", "what": "Between the two ends of its descents, Si2–F9 forms and H25 moves from F9 to F10.", "unstable_mode_per_cm": "157i", "that_mode_mostly_changes": ["Si2–F9"], "free_energy_at_25_C_kJ_per_mol": {"ωB97M-V": 31.5, "PBE0-D3(BJ)": 35.0, "r²SCAN-D4": 22.8, "LC-ωPBE-D3(BJ)": 35.6, "ωB97M-V in C-PCM": 45.9}, "energy_without_thermal_terms_by_ωB97M-V_kJ_per_mol": -52.5, "centre": "Si2", "centre's_charge": 1.78, "centre's_neighbours": [{"atoms": "Si2–N5", "group": "N(Si)(Si), which leaves", "length_ang": 1.724, "bond_order": 0.74, "charge": -1.33, "hydrogen_bonds_accepted": 0}, {"atoms": "Si2–N1", "group": "NH₂", "length_ang": 1.705, "bond_order": 0.84, "charge": -1.01, "hydrogen_bonds_accepted": 1, "angle_from_the_leaving_atom": 120}, {"atoms": "Si2–N3", "group": "NH₃", "length_ang": 1.877, "bond_order": 0.52, "charge": -0.79, "hydrogen_bonds_accepted": 0, "angle_from_the_leaving_atom": 101}, {"atoms": "Si2–O4", "group": "OH", "length_ang": 1.63, "bond_order": 0.79, "charge": -0.89, "hydrogen_bonds_accepted": 1, "angle_from_the_leaving_atom": 111}, {"atoms": "Si2–F9", "group": "F", "length_ang": 2.33, "bond_order": 0.16, "charge": -0.62, "hydrogen_bonds_accepted": 1, "angle_from_the_leaving_atom": 86}], "other_changing_bonds": [{"atoms": "F9–H25", "length_ang": 1.192, "bond_order": 0.36}, {"atoms": "F10–H25", "length_ang": 1.097, "bond_order": 0.45}]}, {"point": "intermediate 1", "what": "an adduct", "molecules": "Si₃H₁₂N₃OF + HF₂⁻ + 3 H₂O", "free_energy_at_25_C_kJ_per_mol": {"ωB97M-V": -28.4, "PBE0-D3(BJ)": -24.9, "r²SCAN-D4": -33.6, "LC-ωPBE-D3(BJ)": -24.4, "ωB97M-V in C-PCM": -16.4}, "energy_without_thermal_terms_by_ωB97M-V_kJ_per_mol": -112.6, "centre": "Si2", "centre's_charge": 1.81, "centre's_neighbours": [{"atoms": "Si2–N5", "group": "N(Si)(Si), which leaves", "length_ang": 1.765, "bond_order": 0.66, "charge": -1.34, "hydrogen_bonds_accepted": 0}, {"atoms": "Si2–N1", "group": "NH₂", "length_ang": 1.73, "bond_order": 0.79, "charge": -1.0, "hydrogen_bonds_accepted": 1, "angle_from_the_leaving_atom": 119}, {"atoms": "Si2–N3", "group": "NH₃", "length_ang": 1.996, "bond_order": 0.41, "charge": -0.77, "hydrogen_bonds_accepted": 0, "angle_from_the_leaving_atom": 91}, {"atoms": "Si2–O4", "group": "OH", "length_ang": 1.684, "bond_order": 0.69, "charge": -0.86, "hydrogen_bonds_accepted": 1, "angle_from_the_leaving_atom": 113}, {"atoms": "Si2–F8", "group": "F", "length_ang": 1.717, "bond_order": 0.49, "charge": -0.65, "hydrogen_bonds_accepted": 0, "angle_from_the_leaving_atom": 96}]}, {"point": "saddle 2", "what": "Between the two ends of its descents, H17 moves from O11 to N3 and H28 moves from F8 to O11.", "unstable_mode_per_cm": "509i", "that_mode_mostly_changes": ["N3–H17", "F8–H28", "O11–H17", "O11–H28"], "free_energy_at_25_C_kJ_per_mol": {"ωB97M-V": -6.0, "PBE0-D3(BJ)": -6.3, "r²SCAN-D4": -22.0, "LC-ωPBE-D3(BJ)": -5.8, "ωB97M-V in C-PCM": 15.5}, "energy_without_thermal_terms_by_ωB97M-V_kJ_per_mol": -90.7, "centre": "Si2", "centre's_charge": 1.81, "centre's_neighbours": [{"atoms": "Si2–N5", "group": "N(Si)(Si), which leaves", "length_ang": 1.751, "bond_order": 0.72, "charge": -1.33, "hydrogen_bonds_accepted": 0}, {"atoms": "Si2–N1", "group": "NH₃", "length_ang": 1.973, "bond_order": 0.44, "charge": -0.78, "hydrogen_bonds_accepted": 0, "angle_from_the_leaving_atom": 94}, {"atoms": "Si2–N3", "group": "NH₂", "length_ang": 1.777, "bond_order": 0.69, "charge": -0.95, "hydrogen_bonds_accepted": 1, "angle_from_the_leaving_atom": 117}, {"atoms": "Si2–O4", "group": "OH", "length_ang": 1.679, "bond_order": 0.71, "charge": -0.88, "hydrogen_bonds_accepted": 1, "angle_from_the_leaving_atom": 120}, {"atoms": "Si2–F9", "group": "F", "length_ang": 1.729, "bond_order": 0.48, "charge": -0.64, "hydrogen_bonds_accepted": 0, "angle_from_the_leaving_atom": 92}], "other_changing_bonds": [{"atoms": "N3–H17", "length_ang": 1.444, "bond_order": 0.31}, {"atoms": "F8–H28", "length_ang": 1.215, "bond_order": 0.34}, {"atoms": "O11–H17", "length_ang": 1.113, "bond_order": 0.54}, {"atoms": "O11–H28", "length_ang": 1.143, "bond_order": 0.49}]}, {"point": "intermediate 2", "what": "an adduct", "molecules": "Si₃H₁₃N₃OF⁺ + 2 F⁻ + 3 H₂O", "free_energy_at_25_C_kJ_per_mol": {"ωB97M-V": -36.6, "PBE0-D3(BJ)": -32.9, "r²SCAN-D4": -45.5, "LC-ωPBE-D3(BJ)": -35.8, "ωB97M-V in C-PCM": -13.3}, "energy_without_thermal_terms_by_ωB97M-V_kJ_per_mol": -128.8, "centre": "Si2", "centre's_charge": 1.83, "centre's_neighbours": [{"atoms": "Si2–N5", "group": "N(Si)(Si), which leaves", "length_ang": 1.743, "bond_order": 0.69, "charge": -1.34, "hydrogen_bonds_accepted": 0}, {"atoms": "Si2–N1", "group": "NH₃", "length_ang": 1.913, "bond_order": 0.5, "charge": -0.78, "hydrogen_bonds_accepted": 0, "angle_from_the_leaving_atom": 97}, {"atoms": "Si2–N3", "group": "NH₃", "length_ang": 1.972, "bond_order": 0.44, "charge": -0.75, "hydrogen_bonds_accepted": 0, "angle_from_the_leaving_atom": 94}, {"atoms": "Si2–O4", "group": "OH", "length_ang": 1.636, "bond_order": 0.79, "charge": -0.93, "hydrogen_bonds_accepted": 1, "angle_from_the_leaving_atom": 118}, {"atoms": "Si2–F9", "group": "F", "length_ang": 1.649, "bond_order": 0.58, "charge": -0.59, "hydrogen_bonds_accepted": 0, "angle_from_the_leaving_atom": 113}]}, {"point": "saddle 3", "what": "Between the two ends of its descents, Si2–F8 forms.", "unstable_mode_per_cm": "25i", "that_mode_mostly_changes": ["Si2–F8"], "free_energy_at_25_C_kJ_per_mol": {"ωB97M-V": -27.2, "PBE0-D3(BJ)": -17.2, "r²SCAN-D4": -34.4, "LC-ωPBE-D3(BJ)": -23.2, "ωB97M-V in C-PCM": -6.6}, "energy_without_thermal_terms_by_ωB97M-V_kJ_per_mol": -114.7, "centre": "Si2", "centre's_charge": 1.84, "centre's_neighbours": [{"atoms": "Si2–N5", "group": "N(Si)(Si), which leaves", "length_ang": 1.739, "bond_order": 0.71, "charge": -1.34, "hydrogen_bonds_accepted": 0}, {"atoms": "Si2–N1", "group": "NH₃", "length_ang": 1.908, "bond_order": 0.49, "charge": -0.76, "hydrogen_bonds_accepted": 0, "angle_from_the_leaving_atom": 105}, {"atoms": "Si2–N3", "group": "NH₃", "length_ang": 1.916, "bond_order": 0.51, "charge": -0.77, "hydrogen_bonds_accepted": 0, "angle_from_the_leaving_atom": 105}, {"atoms": "Si2–O4", "group": "OH", "length_ang": 1.663, "bond_order": 0.73, "charge": -0.94, "hydrogen_bonds_accepted": 0, "angle_from_the_leaving_atom": 105}, {"atoms": "Si2–F8", "group": "F", "length_ang": 2.964, "bond_order": 0.05, "charge": -0.68, "hydrogen_bonds_accepted": 4, "angle_from_the_leaving_atom": 170}, {"atoms": "Si2–F9", "group": "F", "length_ang": 1.684, "bond_order": 0.53, "charge": -0.61, "hydrogen_bonds_accepted": 0, "angle_from_the_leaving_atom": 100}], "other_imaginary_modes_counted_as_real_per_cm": ["5i"]}, {"point": "intermediate 3", "what": "an adduct", "molecules": "Si₃H₁₃N₃OF₂ + F⁻ + 3 H₂O", "free_energy_at_25_C_kJ_per_mol": {"ωB97M-V": -88.8, "PBE0-D3(BJ)": -73.9, "r²SCAN-D4": -91.7, "LC-ωPBE-D3(BJ)": -80.5, "ωB97M-V in C-PCM": -70.8}, "energy_without_thermal_terms_by_ωB97M-V_kJ_per_mol": -190.2, "centre": "Si2", "centre's_charge": 1.83, "centre's_neighbours": [{"atoms": "Si2–N5", "group": "N(Si)(Si), which leaves", "length_ang": 1.823, "bond_order": 0.61, "charge": -1.32, "hydrogen_bonds_accepted": 0}, {"atoms": "Si2–N1", "group": "NH₃", "length_ang": 1.957, "bond_order": 0.45, "charge": -0.77, "hydrogen_bonds_accepted": 0, "angle_from_the_leaving_atom": 91}, {"atoms": "Si2–N3", "group": "NH₃", "length_ang": 1.981, "bond_order": 0.45, "charge": -0.76, "hydrogen_bonds_accepted": 0, "angle_from_the_leaving_atom": 176}, {"atoms": "Si2–O4", "group": "OH", "length_ang": 1.742, "bond_order": 0.57, "charge": -0.88, "hydrogen_bonds_accepted": 1, "angle_from_the_leaving_atom": 95}, {"atoms": "Si2–F8", "group": "F", "length_ang": 1.705, "bond_order": 0.51, "charge": -0.64, "hydrogen_bonds_accepted": 0, "angle_from_the_leaving_atom": 95}, {"atoms": "Si2–F9", "group": "F", "length_ang": 1.731, "bond_order": 0.47, "charge": -0.61, "hydrogen_bonds_accepted": 1, "angle_from_the_leaving_atom": 91}]}, {"point": "saddle 4", "what": "Between the two ends of its descents, H15 moves from O13 to N5.", "unstable_mode_per_cm": "433i", "that_mode_mostly_changes": ["O13–H15", "N5–H15"], "free_energy_at_25_C_kJ_per_mol": {"ωB97M-V": -12.6, "PBE0-D3(BJ)": -3.9, "r²SCAN-D4": -24.9, "LC-ωPBE-D3(BJ)": -10.6, "ωB97M-V in C-PCM": 3.6}, "energy_without_thermal_terms_by_ωB97M-V_kJ_per_mol": -109.5, "note": "By ωB97M-V, with the thermal terms, it lies under a neighbouring minimum, and so is no barrier from that side.", "centre": "Si2", "centre's_charge": 1.83, "centre's_neighbours": [{"atoms": "Si2–N5", "group": "NH(Si)(Si), which leaves", "length_ang": 1.938, "bond_order": 0.48, "charge": -1.17, "hydrogen_bonds_accepted": 0}, {"atoms": "Si2–N1", "group": "NH₃", "length_ang": 1.942, "bond_order": 0.48, "charge": -0.77, "hydrogen_bonds_accepted": 0, "angle_from_the_leaving_atom": 90}, {"atoms": "Si2–N3", "group": "NH₃", "length_ang": 1.951, "bond_order": 0.47, "charge": -0.78, "hydrogen_bonds_accepted": 0, "angle_from_the_leaving_atom": 92}, {"atoms": "Si2–O4", "group": "OH", "length_ang": 1.718, "bond_order": 0.62, "charge": -0.92, "hydrogen_bonds_accepted": 0, "angle_from_the_leaving_atom": 88}, {"atoms": "Si2–F8", "group": "F", "length_ang": 1.71, "bond_order": 0.49, "charge": -0.62, "hydrogen_bonds_accepted": 0, "angle_from_the_leaving_atom": 90}, {"atoms": "Si2–F9", "group": "F", "length_ang": 1.7, "bond_order": 0.51, "charge": -0.64, "hydrogen_bonds_accepted": 0, "angle_from_the_leaving_atom": 177}], "other_changing_bonds": [{"atoms": "N5–H15", "length_ang": 1.179, "bond_order": 0.55}, {"atoms": "O13–H15", "length_ang": 1.377, "bond_order": 0.29}]}, {"point": "intermediate 4", "what": "an adduct", "molecules": "Si₃H₁₄N₃OF₂⁺ + F⁻ + OH⁻ + 2 H₂O", "free_energy_at_25_C_kJ_per_mol": {"ωB97M-V": -8.7, "PBE0-D3(BJ)": 2.0, "r²SCAN-D4": -19.3, "LC-ωPBE-D3(BJ)": -4.4, "ωB97M-V in C-PCM": 15.4}, "energy_without_thermal_terms_by_ωB97M-V_kJ_per_mol": -110.4, "centre": "Si2", "centre's_charge": 1.84, "centre's_neighbours": [{"atoms": "Si2–N5", "group": "NH(Si)(Si), which leaves", "length_ang": 2.011, "bond_order": 0.43, "charge": -1.13, "hydrogen_bonds_accepted": 0}, {"atoms": "Si2–N1", "group": "NH₃", "length_ang": 1.916, "bond_order": 0.5, "charge": -0.76, "hydrogen_bonds_accepted": 0, "angle_from_the_leaving_atom": 92}, {"atoms": "Si2–N3", "group": "NH₃", "length_ang": 1.943, "bond_order": 0.46, "charge": -0.75, "hydrogen_bonds_accepted": 0, "angle_from_the_leaving_atom": 92}, {"atoms": "Si2–O4", "group": "OH", "length_ang": 1.685, "bond_order": 0.66, "charge": -0.96, "hydrogen_bonds_accepted": 0, "angle_from_the_leaving_atom": 88}, {"atoms": "Si2–F8", "group": "F", "length_ang": 1.705, "bond_order": 0.49, "charge": -0.62, "hydrogen_bonds_accepted": 0, "angle_from_the_leaving_atom": 86}, {"atoms": "Si2–F9", "group": "F", "length_ang": 1.709, "bond_order": 0.5, "charge": -0.62, "hydrogen_bonds_accepted": 1, "angle_from_the_leaving_atom": 176}]}, {"point": "saddle 5", "what": "Between the two ends of its descents, H32 moves from N1 to O13.", "unstable_mode_per_cm": "943i", "that_mode_mostly_changes": ["O13–H32", "N1–H32"], "free_energy_at_25_C_kJ_per_mol": {"ωB97M-V": -11.4, "PBE0-D3(BJ)": -2.7, "r²SCAN-D4": -22.5, "LC-ωPBE-D3(BJ)": -9.1, "ωB97M-V in C-PCM": 13.1}, "energy_without_thermal_terms_by_ωB97M-V_kJ_per_mol": -95.8, "note": "By ωB97M-V, with the thermal terms, it lies under a neighbouring minimum, and so is no barrier from that side.", "centre": "Si2", "centre's_charge": 1.83, "centre's_neighbours": [{"atoms": "Si2–N5", "group": "NH(Si)(Si), which leaves", "length_ang": 2.04, "bond_order": 0.4, "charge": -1.11, "hydrogen_bonds_accepted": 0}, {"atoms": "Si2–N1", "group": "NH₃", "length_ang": 1.87, "bond_order": 0.56, "charge": -0.86, "hydrogen_bonds_accepted": 0, "angle_from_the_leaving_atom": 90}, {"atoms": "Si2–N3", "group": "NH₃", "length_ang": 1.937, "bond_order": 0.47, "charge": -0.77, "hydrogen_bonds_accepted": 0, "angle_from_the_leaving_atom": 88}, {"atoms": "Si2–O4", "group": "OH", "length_ang": 1.732, "bond_order": 0.6, "charge": -0.91, "hydrogen_bonds_accepted": 0, "angle_from_the_leaving_atom": 88}, {"atoms": "Si2–F8", "group": "F", "length_ang": 1.704, "bond_order": 0.5, "charge": -0.62, "hydrogen_bonds_accepted": 0, "angle_from_the_leaving_atom": 88}, {"atoms": "Si2–F9", "group": "F", "length_ang": 1.695, "bond_order": 0.51, "charge": -0.64, "hydrogen_bonds_accepted": 0, "angle_from_the_leaving_atom": 178}], "other_changing_bonds": [{"atoms": "N1–H32", "length_ang": 1.256, "bond_order": 0.47}, {"atoms": "O13–H32", "length_ang": 1.259, "bond_order": 0.4}]}, {"point": "intermediate 5", "what": "an adduct", "molecules": "Si₃H₁₃N₃OF₂ + F⁻ + 3 H₂O", "free_energy_at_25_C_kJ_per_mol": {"ωB97M-V": -24.9, "PBE0-D3(BJ)": -8.6, "r²SCAN-D4": -26.3, "LC-ωPBE-D3(BJ)": -16.2, "ωB97M-V in C-PCM": -4.0}, "energy_without_thermal_terms_by_ωB97M-V_kJ_per_mol": -114.5, "centre": "Si2", "centre's_charge": 1.83, "centre's_neighbours": [{"atoms": "Si2–N5", "group": "NH(Si)(Si), which leaves", "length_ang": 2.106, "bond_order": 0.37, "charge": -1.1, "hydrogen_bonds_accepted": 0}, {"atoms": "Si2–N1", "group": "NH₂", "length_ang": 1.804, "bond_order": 0.66, "charge": -0.99, "hydrogen_bonds_accepted": 1, "angle_from_the_leaving_atom": 176}, {"atoms": "Si2–N3", "group": "NH₃", "length_ang": 1.945, "bond_order": 0.46, "charge": -0.77, "hydrogen_bonds_accepted": 0, "angle_from_the_leaving_atom": 85}, {"atoms": "Si2–O4", "group": "OH", "length_ang": 1.732, "bond_order": 0.59, "charge": -0.92, "hydrogen_bonds_accepted": 0, "angle_from_the_leaving_atom": 88}, {"atoms": "Si2–F8", "group": "F", "length_ang": 1.715, "bond_order": 0.48, "charge": -0.62, "hydrogen_bonds_accepted": 1, "angle_from_the_leaving_atom": 85}, {"atoms": "Si2–F9", "group": "F", "length_ang": 1.714, "bond_order": 0.49, "charge": -0.63, "hydrogen_bonds_accepted": 0, "angle_from_the_leaving_atom": 84}]}, {"point": "saddle 6", "what": "Between the two ends of its descents, Si2–N5 breaks.", "unstable_mode_per_cm": "106i", "that_mode_mostly_changes": ["Si2–N5"], "free_energy_at_25_C_kJ_per_mol": {"ωB97M-V": -13.8, "PBE0-D3(BJ)": 3.0, "r²SCAN-D4": -17.0, "LC-ωPBE-D3(BJ)": -1.7, "ωB97M-V in C-PCM": 4.9}, "energy_without_thermal_terms_by_ωB97M-V_kJ_per_mol": -109.5, "centre": "Si2", "centre's_charge": 1.85, "centre's_neighbours": [{"atoms": "Si2–N5", "group": "NH(Si)(Si), which leaves", "length_ang": 2.444, "bond_order": 0.21, "charge": -1.14, "hydrogen_bonds_accepted": 0}, {"atoms": "Si2–N1", "group": "NH₂", "length_ang": 1.777, "bond_order": 0.69, "charge": -1.0, "hydrogen_bonds_accepted": 1, "angle_from_the_leaving_atom": 176}, {"atoms": "Si2–N3", "group": "NH₃", "length_ang": 1.922, "bond_order": 0.48, "charge": -0.77, "hydrogen_bonds_accepted": 0, "angle_from_the_leaving_atom": 82}, {"atoms": "Si2–O4", "group": "OH", "length_ang": 1.717, "bond_order": 0.61, "charge": -0.88, "hydrogen_bonds_accepted": 1, "angle_from_the_leaving_atom": 85}, {"atoms": "Si2–F8", "group": "F", "length_ang": 1.694, "bond_order": 0.51, "charge": -0.61, "hydrogen_bonds_accepted": 1, "angle_from_the_leaving_atom": 81}, {"atoms": "Si2–F9", "group": "F", "length_ang": 1.692, "bond_order": 0.53, "charge": -0.62, "hydrogen_bonds_accepted": 0, "angle_from_the_leaving_atom": 80}]}, {"point": "the products' complex", "molecules": "SiH₈N₂O₂F₂ + Si₂H₇N + F⁻ + 2 H₂O", "free_energy_at_25_C_kJ_per_mol": {"ωB97M-V": -105.8, "PBE0-D3(BJ)": -85.7, "r²SCAN-D4": -110.4, "LC-ωPBE-D3(BJ)": -93.7, "ωB97M-V in C-PCM": -84.3}, "energy_without_thermal_terms_by_ωB97M-V_kJ_per_mol": -207.8, "centre": "Si2", "centre's_charge": 1.88, "centre's_neighbours": [{"atoms": "Si2–N5", "group": "NH(Si)(Si), which leaves", "length_ang": 5.269, "bond_order": 0, "charge": -1.2, "hydrogen_bonds_accepted": 0}, {"atoms": "Si2–N1", "group": "NH₃", "length_ang": 1.929, "bond_order": 0.45, "charge": -0.76, "hydrogen_bonds_accepted": 0}, {"atoms": "Si2–N3", "group": "NH₃", "length_ang": 1.989, "bond_order": 0.42, "charge": -0.77, "hydrogen_bonds_accepted": 0}, {"atoms": "Si2–O4", "group": "OH", "length_ang": 1.753, "bond_order": 0.58, "charge": -0.93, "hydrogen_bonds_accepted": 1}, {"atoms": "Si2–F8", "group": "F", "length_ang": 1.701, "bond_order": 0.51, "charge": -0.64, "hydrogen_bonds_accepted": 0}, {"atoms": "Si2–F9", "group": "F", "length_ang": 1.706, "bond_order": 0.51, "charge": -0.65, "hydrogen_bonds_accepted": 0}, {"atoms": "Si2–O11", "group": "OH", "length_ang": 1.753, "bond_order": 0.58, "charge": -0.93, "hydrogen_bonds_accepted": 1}]}], "another_path": {"mechanism": "associative: the centre takes a new group, and the bond breaks afterwards", "points": ["the reactants' complex", "saddle 1", "intermediate 1", "saddle 2", "intermediate 2", "saddle 3", "intermediate 3", {"point": "saddle 7", "what": "Between the two ends of its descents, H15 moves from O13 to N5 and H32 moves from N1 to O13.", "unstable_mode_per_cm": "1006i", "that_mode_mostly_changes": ["O13–H32", "N1–H32"], "free_energy_at_25_C_kJ_per_mol": {"ωB97M-V": -8.1, "PBE0-D3(BJ)": 1.2, "r²SCAN-D4": -20.5, "LC-ωPBE-D3(BJ)": -5.1, "ωB97M-V in C-PCM": 15.6}, "energy_without_thermal_terms_by_ωB97M-V_kJ_per_mol": -91.4, "centre": "Si2", "centre's_charge": 1.83, "centre's_neighbours": [{"atoms": "Si2–N5", "group": "NH(Si)(Si), which leaves", "length_ang": 2.02, "bond_order": 0.42, "charge": -1.1, "hydrogen_bonds_accepted": 0}, {"atoms": "Si2–N1", "group": "NH₃", "length_ang": 1.853, "bond_order": 0.57, "charge": -0.88, "hydrogen_bonds_accepted": 0, "angle_from_the_leaving_atom": 90}, {"atoms": "Si2–N3", "group": "NH₃", "length_ang": 1.929, "bond_order": 0.48, "charge": -0.77, "hydrogen_bonds_accepted": 0, "angle_from_the_leaving_atom": 174}, {"atoms": "Si2–O4", "group": "OH", "length_ang": 1.729, "bond_order": 0.6, "charge": -0.91, "hydrogen_bonds_accepted": 1, "angle_from_the_leaving_atom": 92}, {"atoms": "Si2–F8", "group": "F", "length_ang": 1.716, "bond_order": 0.48, "charge": -0.63, "hydrogen_bonds_accepted": 0, "angle_from_the_leaving_atom": 87}, {"atoms": "Si2–F9", "group": "F", "length_ang": 1.71, "bond_order": 0.5, "charge": -0.63, "hydrogen_bonds_accepted": 0, "angle_from_the_leaving_atom": 87}], "other_changing_bonds": [{"atoms": "N1–H32", "length_ang": 1.263, "bond_order": 0.47}, {"atoms": "O13–H15", "length_ang": 1.769, "bond_order": 0.1}, {"atoms": "O13–H32", "length_ang": 1.251, "bond_order": 0.4}]}, "intermediate 5", "saddle 6", "the products' complex"]}, "net_reaction": {"about": "That bond's reaction with the neutral reagent, between separate molecules in the continuum with no explicit water, each at 1 mol/L but for water, which is pure. Against eight measured equilibria, ωB97M-V's net reactions are 28 kJ/mol (109%) too favourable for the four in which HF replaces a borate's OH, and 6 (47%) off on average for the rest. Against the NBS tables (Wagman et al., J. Phys. Chem. Ref. Data 11, Suppl. 2, 1982), ωB97M-V in SMD hydrates a lone HF 14 kJ/mol (43%) too weakly, and a water 4 kJ/mol (16%) too strongly, which by itself makes the side with HF too high.", "smiles": "F + N[Si](N)(O)N([SiH3])[SiH3] >> N[Si](N)(O)F + [SiH3]N[SiH3]", "free_energy_at_25_C_kJ_per_mol": {"ωB97M-V": -82.5, "PBE0-D3(BJ)": -77.9, "r²SCAN-D4": -87.3, "LC-ωPBE-D3(BJ)": -76.1, "CCSD(T)": -81.9, "ωB97M-V in C-PCM": -81.8}, "energy_without_thermal_terms_by_ωB97M-V_kJ_per_mol": -68.6}, "other_saddles_or_held_points": {"about": "These are the structures' own B3LYP-D4 energies, with no thermal terms, above the reactants' complex. None is on the paths above.", "list": [{"between": ["intermediate 2", "an adduct"], "is_a_saddle": true, "energy_kJ_per_mol": -13.7, "changing_bonds_ang": ["Si–O 2.64"]}, {"between": ["the products' complex", "an adduct"], "is_a_saddle": true, "energy_kJ_per_mol": -4.6, "changing_bonds_ang": ["Si–N 2.71"]}, {"between": ["an adduct", "an adduct"], "is_a_saddle": true, "energy_kJ_per_mol": 13.8, "changing_bonds_ang": ["N–H 2.11", "F–H 0.95"]}, {"between": ["the reactants' complex", "intermediate 2"], "is_a_saddle": true, "energy_kJ_per_mol": 49.7, "changing_bonds_ang": ["Si–F 2.80", "N–H 1.45", "F–H 1.04"]}]}, "starts_in_the_search": 9996, "doubts": ["Some of these results are doubtful; see the notes after them."], "series": ["Si–N(SiH₃)₂, with NH₂ or OH on the centre, in which what changes is the number of OH groups on the centre", "Si(NH₂)₂(OH)–N(SiH₃)₂ with each etchant"], "structures_ang": {"the separate cluster": ["N 1.987 1.061 -0.650", "Si 0.442 0.920 0.064", "N -0.591 1.899 -0.873", "O 0.625 1.279 1.675", "N -0.298 -0.651 0.162", "Si -0.706 -1.479 -1.315", "Si -0.677 -1.384 1.695", "H 2.804 0.683 -0.176", "H 2.095 1.005 -1.660", "H -1.601 1.843 -0.770", "H -0.300 2.818 -1.198", "H 1.101 2.090 1.905", "H -0.417 -2.929 -1.187", "H 0.102 -0.922 -2.426", "H -2.144 -1.333 -1.663", "H 0.535 -1.674 2.501", "H -1.361 -2.672 1.405", "H -1.596 -0.552 2.509"], "the reactants' complex": ["N 1.367 0.070 1.953", "Si 0.115 -0.520 0.989", "N 0.640 -0.046 -0.693", "O -1.396 0.063 1.105", "N 0.006 -2.223 1.128", "Si 1.487 -3.141 1.312", "Si -1.568 -2.995 1.103", "F -1.378 -0.708 -2.492", "F -2.491 1.290 -2.640", "F 0.666 2.634 -0.782", "O -0.257 2.808 -3.295", "O -1.897 2.295 -0.192", "O 2.326 2.878 1.220", "H 1.429 -0.195 2.934", "H 1.774 0.997 1.787", "H 1.549 -0.441 -0.957", "H 0.718 1.006 -0.783", "H -1.639 0.930 0.650", "H 2.532 -2.580 0.422", "H 1.224 -4.548 0.933", "H 1.989 -3.111 2.709", "H -1.347 -4.459 1.172", "H -2.394 -2.588 2.264", "H -2.304 -2.673 -0.142", "H -1.927 0.234 -2.571", "H -0.055 -0.350 -1.410", "H -1.088 2.305 -3.168", "H 0.152 2.795 -2.398", "H -2.218 1.972 -1.065", "H -0.960 2.560 -0.375", "H 3.221 2.903 0.850", "H 1.723 2.835 0.431"], "saddle 1": ["N 0.620 -0.070 1.671", "Si -0.282 -0.287 0.240", "N -1.422 1.177 0.515", "O 0.258 0.163 -1.231", "N -1.431 -1.566 0.116", "Si -1.929 -2.376 1.577", "Si -1.948 -2.083 -1.468", "F -0.014 3.456 0.317", "F 1.329 -1.958 0.034", "F 3.529 -1.535 -0.434", "O 2.803 0.871 -1.444", "O 2.252 2.301 0.859", "O -0.276 2.855 -2.231", "H 0.202 0.426 2.456", "H 1.247 -0.806 1.983", "H -2.122 1.240 -0.232", "H -1.949 1.124 1.394", "H 1.232 0.361 -1.367", "H -3.155 -3.158 1.298", "H -0.886 -3.297 2.096", "H -2.215 -1.371 2.632", "H -2.443 -0.925 -2.254", "H -0.859 -2.732 -2.238", "H -3.050 -3.060 -1.297", "H 2.477 -1.744 -0.206", "H -0.897 2.096 0.508", "H 2.734 1.468 -0.658", "H 3.238 0.059 -1.105", "H 1.426 2.821 0.642", "H 1.883 1.479 1.248", "H -0.188 1.890 -2.120", "H -0.165 3.181 -1.299"], "intermediate 1": ["N 1.133 0.896 -0.961", "Si -0.487 0.746 -0.374", "N 0.276 0.162 1.375", "O -1.414 -0.655 -0.252", "N -1.251 2.143 0.387", "Si -2.865 1.978 0.994", "Si -0.365 3.630 0.423", "F -1.099 1.044 -1.950", "F 3.481 -2.534 0.008", "F 1.792 -2.299 1.536", "O 0.127 -3.546 -2.112", "O 2.094 -1.565 -2.135", "O -0.589 -3.168 0.599", "H 1.282 1.425 -1.817", "H 1.922 1.009 -0.328", "H -0.474 -0.025 2.047", "H 0.858 0.890 1.799", "H -1.970 -0.814 -1.028", "H -3.811 1.528 -0.061", "H -2.934 0.983 2.098", "H -3.328 3.287 1.514", "H 0.916 3.475 1.164", "H -1.177 4.669 1.099", "H -0.023 4.110 -0.942", "H 2.682 -2.425 0.746", "H 0.852 -0.697 1.342", "H 0.807 -2.836 -2.174", "H -0.149 -3.513 -1.170", "H 2.666 -1.919 -1.421", "H 1.711 -0.742 -1.745", "H -0.956 -2.288 0.359", "H 0.291 -2.948 0.979"], "saddle 2": ["N -0.383 -0.520 -1.114", "Si -0.474 -0.709 0.847", "N 1.285 -0.459 0.851", "O -1.166 -2.209 0.549", "N -1.484 0.707 1.044", "Si -1.350 1.594 2.542", "Si -2.749 1.201 -0.040", "F 0.793 2.073 -1.839", "F -0.453 -0.995 2.552", "F 2.031 -1.827 -1.599", "O 1.791 1.982 0.293", "O 2.573 0.323 -3.011", "O 0.647 -3.942 -0.902", "H -1.230 -0.818 -1.602", "H -0.051 -3.477 -0.401", "H 1.731 -0.709 1.734", "H 1.604 0.924 0.582", "H -1.387 -2.697 1.356", "H -2.170 1.036 3.647", "H 0.058 1.703 2.987", "H -1.852 2.970 2.279", "H -3.868 1.776 0.748", "H -2.305 2.227 -1.020", "H -3.254 0.032 -0.801", "H 1.774 -0.953 0.089", "H -0.151 0.435 -1.428", "H 2.752 2.095 0.211", "H 1.329 2.077 -0.748", "H 1.942 0.978 -2.646", "H 2.395 -0.504 -2.492", "H 1.232 -3.197 -1.204", "H 0.394 -1.114 -1.467"], "intermediate 2": ["N -0.397 0.097 -1.347", "Si -0.008 0.848 0.369", "N 0.624 1.882 1.924", "O 1.252 -0.158 0.647", "N -1.544 0.473 1.103", "Si -2.950 1.434 0.734", "Si -1.619 -0.828 2.260", "F 1.732 0.595 -2.963", "F 0.013 2.308 -0.397", "F 1.655 -2.385 -0.402", "O 3.320 1.212 -0.988", "O -0.748 -2.897 -1.206", "O 2.496 -1.923 -2.891", "H -0.596 -0.916 -1.314", "H -1.217 0.535 -1.777", "H 0.005 2.665 2.156", "H 0.700 1.303 2.767", "H 1.393 -1.047 0.168", "H -2.924 2.744 1.437", "H -4.168 0.698 1.142", "H -3.001 1.706 -0.724", "H -0.566 -0.668 3.295", "H -2.948 -0.802 2.914", "H -1.423 -2.152 1.618", "H 0.183 -2.797 -0.859", "H 2.744 1.006 -1.777", "H 2.873 0.741 -0.263", "H 0.402 0.250 -2.013", "H 1.555 2.281 1.765", "H 2.219 -2.144 -1.969", "H 2.228 -0.972 -2.983", "H -1.286 -3.088 -0.424"], "saddle 3": ["N 1.146 -0.225 1.591", "Si -0.211 -0.511 0.281", "N -0.892 -0.188 -1.481", "O -0.936 0.866 0.868", "N -1.163 -1.833 0.891", "Si -2.569 -1.434 1.840", "Si -0.682 -3.473 0.561", "F 1.794 1.550 -0.441", "F 0.992 -1.371 -0.524", "F -2.343 2.063 -0.881", "O 1.540 0.792 -2.907", "O 3.947 2.827 0.265", "O -0.045 3.385 -1.185", "H 1.742 0.509 1.173", "H 1.731 -1.041 1.788", "H -1.292 -1.040 -1.888", "H -0.133 0.112 -2.119", "H -1.554 1.370 0.259", "H -3.252 -2.700 2.204", "H -3.533 -0.595 1.085", "H -2.221 -0.728 3.098", "H -1.654 -4.392 1.200", "H 0.667 -3.775 1.105", "H -0.663 -3.758 -0.897", "H -1.614 0.559 -1.489", "H 0.779 0.133 2.477", "H 1.738 1.078 -1.972", "H 2.131 0.045 -3.075", "H 3.745 3.769 0.171", "H 3.113 2.359 -0.015", "H -0.920 2.930 -1.101", "H 0.612 2.716 -0.880"], "intermediate 3": ["N -0.762 0.397 -0.568", "Si 0.437 -0.143 0.881", "N 0.525 -1.939 0.050", "O 1.762 0.377 -0.122", "N 0.229 1.474 1.698", "Si 1.290 2.750 1.235", "Si -0.988 1.669 2.901", "F 1.465 -0.795 2.075", "F -0.962 -0.768 1.686", "F -1.526 -1.956 -1.873", "O 0.243 -1.766 -3.734", "O 1.859 0.360 -2.869", "O -3.023 -2.133 0.306", "H -1.105 -0.377 -1.167", "H -2.417 -1.675 0.916", "H 0.391 -2.664 0.759", "H -0.184 -2.105 -0.687", "H 2.627 0.126 0.230", "H 1.159 3.160 -0.190", "H 0.951 3.960 2.037", "H 2.731 2.482 1.495", "H -0.858 0.727 4.046", "H -0.899 3.040 3.475", "H -2.374 1.530 2.373", "H 1.441 -2.103 -0.372", "H -1.589 0.858 -0.182", "H -0.485 -1.853 -3.054", "H -0.206 -1.559 -4.567", "H 1.822 0.342 -1.884", "H 1.283 -0.381 -3.162", "H -2.528 -2.114 -0.551", "H -0.311 1.078 -1.184"], "saddle 4": ["N -1.225 -1.531 -0.154", "Si 0.473 -1.371 0.775", "N 1.221 -0.900 -0.964", "O 1.980 -1.159 1.574", "N 0.065 0.481 1.175", "Si 1.499 1.529 1.394", "Si -1.107 0.679 2.514", "F -0.354 -1.851 2.192", "F 0.780 -2.991 0.364", "F -0.446 -2.199 -2.699", "O 0.883 1.911 -2.194", "O -1.822 -0.010 -3.197", "O -1.282 1.314 -0.827", "H -1.091 -1.989 -1.080", "H -0.537 0.923 0.263", "H 1.204 0.090 -1.245", "H 2.204 -1.182 -0.996", "H 2.645 -1.831 1.371", "H 2.531 1.282 0.373", "H 1.008 2.920 1.217", "H 2.033 1.416 2.768", "H -0.543 0.273 3.815", "H -1.396 2.136 2.582", "H -2.364 -0.025 2.195", "H 0.726 -1.420 -1.724", "H -1.892 -2.084 0.388", "H 1.290 2.708 -1.826", "H 0.016 1.800 -1.696", "H -1.678 0.498 -2.361", "H -1.304 -0.848 -3.059", "H -1.860 2.049 -0.576", "H -1.658 -0.620 -0.361"], "intermediate 4": ["N -1.534 0.833 0.094", "Si 0.022 0.285 1.069", "N 1.503 -0.218 2.221", "O 1.124 0.808 -0.093", "N 0.031 -1.512 0.168", "Si -0.439 -2.913 1.186", "Si 1.453 -1.669 -0.928", "F -1.019 -0.433 2.212", "F -0.045 1.757 1.935", "F -1.938 -1.304 -1.540", "O -0.177 4.065 0.203", "O -1.182 0.537 -3.352", "O 0.088 2.399 -1.859", "H -1.919 0.081 -0.514", "H -0.780 -1.458 -0.539", "H 2.153 0.572 2.278", "H 1.193 -0.418 3.177", "H 0.777 1.430 -0.821", "H -1.888 -2.865 1.457", "H -0.133 -4.151 0.432", "H 0.362 -2.909 2.428", "H 1.304 -0.875 -2.156", "H 2.711 -1.432 -0.193", "H 1.464 -3.101 -1.335", "H 2.068 -1.019 1.924", "H -2.277 1.135 0.728", "H -0.075 3.491 -0.618", "H -0.110 3.421 0.930", "H -0.710 1.224 -2.799", "H -1.454 -0.164 -2.713", "H 0.750 2.784 -2.451", "H -1.321 1.620 -0.530"], "saddle 5": ["N -1.404 1.204 0.613", "Si 0.266 0.880 1.389", "N 1.058 1.499 -0.267", "O 1.872 0.568 1.957", "N 0.264 -1.006 0.613", "Si -0.944 -2.112 1.350", "Si 1.927 -1.707 0.586", "F -0.446 0.234 2.796", "F 0.238 2.461 1.999", "F 0.087 -0.442 -2.021", "O 0.032 -2.919 -2.835", "O -1.369 1.547 -3.049", "O -1.283 3.208 -0.897", "H -1.784 0.462 0.024", "H 0.026 -0.899 -0.408", "H 0.673 2.420 -0.505", "H 2.074 1.595 -0.199", "H 1.899 0.329 2.893", "H -2.256 -1.448 1.452", "H -1.064 -3.282 0.449", "H -0.440 -2.564 2.661", "H 2.858 -0.837 -0.152", "H 2.375 -2.082 1.939", "H 1.783 -2.969 -0.191", "H 0.846 0.880 -1.072", "H -2.102 1.357 1.344", "H 0.061 -1.972 -2.532", "H 0.409 -3.420 -2.097", "H -1.377 2.203 -2.301", "H -0.849 0.787 -2.694", "H -2.036 3.794 -0.739", "H -1.394 2.233 -0.109"], "intermediate 5": ["N -1.293 -0.544 -2.576", "Si -0.126 -0.512 -1.201", "N -1.448 0.090 0.091", "O -0.429 -2.122 -0.640", "N 1.253 -0.313 0.378", "Si 2.886 0.191 -0.151", "Si 1.259 -1.767 1.426", "F 0.202 1.146 -1.496", "F 1.255 -0.978 -2.103", "F 0.001 1.493 2.044", "O -1.037 0.257 4.085", "O -3.522 0.901 -2.036", "O 0.619 3.298 0.236", "H -0.924 -0.075 -3.405", "H 0.890 0.450 0.996", "H -1.070 0.703 0.836", "H -2.193 0.609 -0.390", "H 0.026 -2.791 -1.169", "H 3.537 0.835 1.018", "H 2.854 1.153 -1.263", "H 3.654 -1.023 -0.503", "H -0.054 -1.954 2.070", "H 1.756 -2.954 0.707", "H 2.244 -1.472 2.505", "H -1.902 -0.702 0.555", "H -1.540 -1.491 -2.866", "H -1.085 -0.672 3.816", "H -0.632 0.723 3.304", "H -2.709 0.350 -2.303", "H -3.376 1.771 -2.436", "H 0.511 2.698 -0.524", "H 0.393 2.706 0.997"], "saddle 6": ["N -1.381 -0.010 -2.108", "Si -0.089 -0.156 -0.896", "N -1.002 0.763 0.523", "O -0.587 -1.629 -0.167", "N 1.704 -0.206 0.763", "Si 3.272 -0.096 -0.026", "Si 1.440 -1.538 1.886", "F 0.619 1.342 -1.244", "F 1.110 -0.937 -1.799", "F 0.769 1.941 2.220", "O -3.306 -1.899 0.382", "O -3.873 0.466 -1.069", "O 1.666 3.467 0.328", "H -1.176 0.665 -2.847", "H 1.510 0.671 1.296", "H -0.377 1.240 1.216", "H -1.595 1.496 0.124", "H -0.215 -2.412 -0.596", "H 4.290 0.371 0.954", "H 3.271 0.851 -1.157", "H 3.668 -1.450 -0.477", "H 0.144 -1.376 2.576", "H 1.543 -2.835 1.185", "H 2.506 -1.523 2.928", "H -1.626 0.145 1.047", "H -1.590 -0.897 -2.568", "H -2.339 -1.886 0.199", "H -3.631 -1.101 -0.089", "H -2.966 0.343 -1.498", "H -4.511 0.353 -1.789", "H 1.344 2.946 1.116", "H 1.406 2.891 -0.412"], "the products' complex": ["N 0.514 0.822 -0.404", "Si 2.053 1.303 0.655", "N 1.739 -0.169 1.955", "O 0.939 2.266 1.606", "N -2.298 -0.967 -1.264", "Si -3.471 0.264 -0.987", "Si -1.688 -1.581 -2.753", "F 3.408 1.722 1.594", "F 2.355 2.573 -0.443", "F -0.572 -1.406 0.927", "O 2.930 0.136 -0.317", "O -1.442 0.804 2.311", "O 1.524 -2.354 -0.583", "H -0.151 1.597 -0.453", "H 0.787 0.598 -1.364", "H 0.910 -0.746 1.726", "H 2.540 -0.803 1.996", "H 1.360 2.680 2.372", "H -4.375 0.327 -2.163", "H -2.879 1.619 -0.798", "H -4.263 -0.039 0.234", "H -1.408 -3.036 -2.643", "H -0.421 -0.926 -3.189", "H -2.705 -1.349 -3.809", "H -1.233 -0.040 1.852", "H -0.662 1.373 2.128", "H 3.846 0.020 -0.031", "H 0.003 0.004 -0.033", "H 1.595 0.196 2.899", "H -1.734 -1.218 -0.432", "H 0.723 -2.132 -0.058", "H 2.074 -1.541 -0.532"], "saddle 7": ["N -0.792 0.025 -0.742", "Si 0.542 -0.477 0.441", "N 1.238 -1.852 -0.720", "O 1.558 0.733 -0.260", "N -0.189 0.825 1.800", "Si 1.046 1.532 2.893", "Si -1.646 0.223 2.669", "F -0.501 -1.652 1.132", "F 1.732 -0.893 1.597", "F 0.436 -1.319 -3.284", "O 1.738 0.954 -3.030", "O -2.043 -2.024 -3.342", "O -1.310 2.415 -0.193", "H -0.487 -0.057 -1.716", "H -0.556 1.606 1.188", "H 0.959 -1.719 -1.720", "H 2.261 -1.870 -0.699", "H 2.450 0.760 0.112", "H 2.308 1.802 2.183", "H 0.489 2.810 3.398", "H 1.242 0.609 4.029", "H -2.691 -0.141 1.695", "H -1.282 -0.878 3.578", "H -2.135 1.362 3.488", "H 0.924 -2.784 -0.437", "H -1.627 -0.557 -0.662", "H 1.721 0.970 -2.046", "H 1.256 0.112 -3.233", "H -2.181 -2.504 -4.171", "H -1.077 -1.760 -3.353", "H -2.263 2.519 -0.054", "H -1.118 1.229 -0.542"]}, "notes_on_the_results": {"doubts": ["For saddle 3: the surface is so flat that the vibrations don't confirm it as a saddle."]}, "run_times": ["search by a learned potential (OrbMol-v2) plus a model of solvation (32 atoms): 688 s on 32 vCPUs (Intel Xeon).", "convergence of saddles, with the descents to their ends, by B3LYP-D4 in C-PCM water, in PySCF, 12 runs (32 atoms): 555 to 2,222 s each on 16 vCPUs (AMD EPYC, Intel Xeon).", "relaxation of the lowest candidates by B3LYP-D4 in C-PCM water, in PySCF, 8 runs (32 atoms): 62 to 677 s each on 16 vCPUs (AMD EPYC, Intel Xeon).", "vibrations by B3LYP-D4 in C-PCM water, in PySCF, 14 runs (32 atoms): 738 to 1,942 s each on 32 vCPUs (AMD EPYC, Intel Xeon).", "def2-TZVPD single points in PySCF, in four functionals in SMD water, and in ωB97M-V also in C-PCM and a vacuum, 17 runs (32 atoms): 746 to 1,428 s each on 8 vCPUs (AMD EPYC, Intel Xeon).", "search by a learned potential (OrbMol-v2) plus a model of solvation, 2 runs (14 to 18 atoms): 113 to 416 s each on 16 vCPUs (AMD EPYC).", "relaxation of the lowest candidates by B3LYP-D4 in C-PCM water, in PySCF (18 atoms): 172 s on 8 vCPUs (AMD EPYC).", "vibrations by B3LYP-D4 in C-PCM water, in PySCF (18 atoms): 368 s on 16 vCPUs (AMD EPYC).", "relaxation of the lowest candidates by B3LYP-D4 in C-PCM water, in PySCF, 4 runs (2 to 14 atoms): 12 to 109 s each on 4 vCPUs (AMD EPYC).", "vibrations by B3LYP-D4 in C-PCM water, in PySCF, 4 runs (2 to 14 atoms): 7 to 177 s each on 4 vCPUs (AMD EPYC).", "search by a learned potential (OrbMol-v2) plus a model of solvation, 3 runs (2 to 10 atoms): 11 to 133 s each on 4 vCPUs (AMD EPYC).", "def2-TZVPD single points in PySCF, in four functionals in SMD water, and in ωB97M-V also in C-PCM and a vacuum, 5 runs (2 to 18 atoms): 11 to 301 s each on 4 vCPUs (AMD EPYC)."]}